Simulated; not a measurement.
{"formula": "Rb2Pu2Br7", "space_group": "Cmmm", "property": "band gap", "method": {"name": "HSE06, without phonons or spin–orbit coupling", "program": "dft"}, "notes": ["HSE06 exaggerates a metal's splitting of the spins, and can make a half-metal of one that really has no such gap, or no moments.", "The calculation keeps the crystal's symmetry, so it could miss a gap that needs orbitals or charges to order, or atoms to pair.", "The remaining notes are on the crystal's structure and ground state.", "A partly filled 5f shell has several states in r²SCAN, and a calculation can end in one that is up to 0.1 eV per atom above the lowest, with another gap and another ranking of the magnetic orders. In our tests, r²SCAN's volumes for metals with moments on plutonium ran from 6% too small to 10% too large. In our tests, r²SCAN put plutonium's dihalides, Pu₂Cl₅ and Pu₂Br₅ 50 to 150 meV per atom below mixtures of the metal and the trihalide. That is doubtful, since a study of the phase diagram of Pu and PuCl₃ found no lower chloride (Los Alamos report LADC-5728).", "The ground state's moments on plutonium are the spins alone, without the orbital moments that spin–orbit coupling brings. The real moments on plutonium, and their order, may be quite different, and in many such metals they vanish.", "DFT can miss strong correlation in the 5f bands of plutonium, so the real states at the Fermi level may be quite different.", "Without a U, r²SCAN+rVV10 can turn an insulating oxide or halide with moments into a metal.", "r²SCAN+rVV10 can give a metal moments that are too large, or that the real one lacks, and can choose the wrong order."], "caution": "Some of these results are doubtful; see the notes after them.", "structure": {"cell": {"a": 9.35, "b": 11.123, "c": 7.647}, "sites": [["Rb", "4g", 0.2788, 0, 0], ["Pu", "4j", 0, 0.2187, 0.5], ["Br", "2c", 0.5, 0, 0.5], ["Br", "4k", 0, 0, 0.2697], ["Br", "8m", 0.25, 0.25, 0.2562]], "relaxed_in": "r²SCAN+rVV10", "starting_structure": "a calculated one from the Alexandria database"}, "values": {"band_gap_eV": 0.0, "gap_of_one_spin_eV": 4.96}, "ground_state": {"method": "r²SCAN+rVV10", "program": "dft", "energy_above_hull_meV_per_atom": 33, "band_gap_eV": 0.0, "band_gap_with_spin_orbit_eV": 0.0, "magnetic_order": "ferromagnetic", "kind_of_order_is_decided_in_this_method": false}, "notes_on_the_results": {"notes": ["The bands touch, cross or nearly do, so any gap is under 0.05 eV.", "The band edges aren't followed once the gap has closed, so how far the bands overlap or have crossed is unknown.", "It is a half-metal in HSE06: the minority spin has a gap of 4.96 eV, with the Fermi level about 3.5 eV above the gap's lower edge.", "In r²SCAN+rVV10 it is a half-metal too.", "The remaining notes are on the crystal's structure and ground state.", "The magnetic order is undecided, since the lowest states are too close to rank with confidence."], "on_the_method": {"known_error": "In our tests HSE06 and r²SCAN disagreed on which magnets are half-metals, as on Co₂MnSi and Co₂FeSi, and we have no test of one spin's gap against measurement."}}, "run_times": {"this_property": ["HSE06 single point with band energies (11 atoms, 48 k-points, bands at 7 k-points, spin-polarised): 12 min on 16 vCPUs (Intel Xeon).", "HSE06 single point with band energies (11 atoms, 48 k-points, bands at 7 k-points, spin-polarised): 24 min on 32 vCPUs (Intel Xeon).", "PBEsol+U single point, 3 runs (11 atoms, 8 k-points, spin-polarised): 15 to 22 s each on 4 vCPUs (Intel Xeon), summing to 56 s.", "PBEsol+U search for the lowest filling of the orbitals (11 atoms, 8 k-points, spin-polarised, light settings): 46 s on 4 vCPUs (AMD EPYC).", "Together these used 16 vCPU-hours."]}}